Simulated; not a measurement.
{"series": "Capture at the (+2/+1) level of defects on a site of Ti in rutile TiO₂", "what_changes": "the atom that is put in", "about": "These values are gathered from the members' own records, and the series may have further members that aren't given here. A pair of members is compared in the methods that have both. The methods disagree on it if two put it in opposite orders, each by more than any stated margin, and it's otherwise too close to tell if one is within that margin. Signs are counted likewise. A percentage is null where the mean size is within the margin. Agreement between methods doesn't show that they're right.", "quantities": [{"quantity": "the level above the valence band, in eV", "methods_and_checks": ["DFT, in supercells of 120 to 224 sites, with the screened hybrid HSE06, r²SCAN with 1/ε∞ of exact exchange (DD-r²SCAN), the middle-range hybrid HISS and plain r²SCAN. Each has its own band edges and its own curves, along the line between the two charges' minima. A small v is a vacancy. HSE06's levels passed their lab check, missing 55 measured ones, mostly in Si, Ge and GaN, by 0.13 eV on average (10% of the gap), while HISS's and r²SCAN's failed it. HSE06's differences within a host missed by 0.14 eV, nearly their own mean size, its only three in oxides were about 0.4 eV too shallow, and no gate oxide or silicon nitride was checked."], "members": [{"member": "Cr_Ti", "note": "Its own record has further notes.", "HSE06": 0.49, "DD-r²SCAN": 0.53, "HISS": 0.4}, {"member": "Fe_Ti", "note": "+1 is never the stable charge. Its own record has further notes.", "HSE06": 0.39}, {"member": "Co_Ti", "note": "+1 is never the stable charge. Its own record has further notes. The search for starts, in HSE06 or r²SCAN, met a state well under its own lowest Co_Ti(+2), at this charge or another, in which the host had rearranged further or another defect had formed. That state wasn't taken as a start.", "DD-r²SCAN": 0.63}, {"member": "Ni_Ti", "note": "+1 is never the stable charge. Its own record has further notes. The search for starts, in HSE06 or r²SCAN, met a state well under its own lowest Ni_Ti(+2), at this charge or another, in which the host had rearranged further or another defect had formed. That state wasn't taken as a start.", "HSE06": 0.39, "HISS": 0.93}, {"member": "Cu_Ti", "note": "Its own record has further notes. The search for starts, in HSE06 or r²SCAN, met a state well under its own lowest Cu_Ti(+2), at this charge or another, in which the host had rearranged further or another defect had formed. That state wasn't taken as a start. The search for starts, in HSE06 or r²SCAN, met a state well under its own lowest Cu_Ti(+1), at this charge or another, in which the host had rearranged further or another defect had formed. That state wasn't taken as a start.", "HSE06": 0.36, "DD-r²SCAN": 0.44}, {"member": "Mo_Ti", "note": "Its own record has further notes.", "HSE06": 2.24, "DD-r²SCAN": 2.24, "HISS": 2.42, "r²SCAN": 1.68}, {"member": "Tc_Ti", "note": "Its own record has further notes.", "HSE06": 1.41, "DD-r²SCAN": 1.38, "HISS": 1.51, "r²SCAN": 0.92}, {"member": "Ru_Ti", "note": "Its own record has further notes.", "HSE06": 0.5, "DD-r²SCAN": 0.49, "HISS": 0.51}, {"member": "Rh_Ti", "note": "Its own record has further notes.", "DD-r²SCAN": 0.51, "HISS": 0.76, "r²SCAN": 0.01}, {"member": "Pd_Ti", "note": "Its own record has further notes.", "DD-r²SCAN": 0.44, "HISS": 0.82}, {"member": "W_Ti", "note": "Its own record has further notes.", "HSE06": 3.06, "DD-r²SCAN": 3.06, "HISS": 3.39}, {"member": "Re_Ti", "note": "Its own record has further notes.", "HSE06": 2.23, "DD-r²SCAN": 2.22, "HISS": 2.48, "r²SCAN": 1.66}, {"member": "Os_Ti", "note": "Its own record has further notes.", "HSE06": 1.29, "DD-r²SCAN": 1.28, "HISS": 1.44, "r²SCAN": 0.84}, {"member": "Ir_Ti", "note": "Its own record has further notes.", "HSE06": 1.02, "DD-r²SCAN": 1.1, "HISS": 1.24}, {"member": "Pt_Ti", "note": "Its own record has further notes.", "HSE06": 0.53, "DD-r²SCAN": 0.59, "HISS": 0.94}, {"member": "Hg_Ti", "note": "+1 is never the stable charge. Its own record has further notes.", "HSE06": 0.91, "HISS": 1.3}]}, {"quantity": "the mean of the two charges' relaxation energies, in eV", "methods_and_checks": ["DFT, in supercells of 120 to 224 sites, with the screened hybrid HSE06, r²SCAN with 1/ε∞ of exact exchange (DD-r²SCAN), the middle-range hybrid HISS and plain r²SCAN. Each has its own band edges and its own curves, along the line between the two charges' minima. A small v is a vacancy. These missed their lab check: 20 in HSE06, mostly in GaN, were too large by 0.17 eV on average (53% of their mean), as an offset and not a factor, though changes within a host were good to 28%."], "members": [{"member": "Cr_Ti", "note": "Its own record has further notes.", "DD-r²SCAN": 1.12, "r²SCAN": 0.93}, {"member": "Fe_Ti", "note": "+1 is never the stable charge. Its own record has further notes. HSE06's and DD-r²SCAN's rest on an extended curve.", "DD-r²SCAN": 0.91, "HISS": 1.15}, {"member": "Co_Ti", "note": "+1 is never the stable charge. Its own record has further notes. HSE06's, DD-r²SCAN's and HISS's rest on an extended curve.", "DD-r²SCAN": 1.08, "HISS": 1.41}, {"member": "Ni_Ti", "note": "+1 is never the stable charge. Its own record has further notes. HSE06's and DD-r²SCAN's rest on an extended curve.", "HISS": 1.24}, {"member": "Cu_Ti", "note": "Its own record has further notes. HSE06's, DD-r²SCAN's and HISS's rest on an extended curve.", "HSE06": 1.12, "DD-r²SCAN": 1.11, "HISS": 1.31}, {"member": "Mo_Ti", "note": "Its own record has further notes. r²SCAN's rests on an extended curve.", "HSE06": 1.08, "HISS": 1.19}, {"member": "Tc_Ti", "note": "Its own record has further notes.", "HSE06": 0.92, "DD-r²SCAN": 0.88}, {"member": "Ru_Ti", "note": "Its own record has further notes. DD-r²SCAN's and r²SCAN's rest on an extended curve.", "HSE06": 0.85, "DD-r²SCAN": 0.79, "HISS": 0.97}, {"member": "Rh_Ti", "note": "Its own record has further notes. HSE06's, DD-r²SCAN's, HISS's and r²SCAN's rest on an extended curve.", "HSE06": 0.91}, {"member": "Pd_Ti", "note": "Its own record has further notes. HSE06's, DD-r²SCAN's and HISS's rest on an extended curve.", "HSE06": 1.0, "DD-r²SCAN": 0.97, "HISS": 1.2}, {"member": "W_Ti", "note": "Its own record has further notes. HSE06's, DD-r²SCAN's and HISS's rest on an extended curve.", "HSE06": 1.0, "DD-r²SCAN": 0.97, "HISS": 1.12}, {"member": "Re_Ti", "note": "Its own record has further notes. r²SCAN's rests on an extended curve.", "DD-r²SCAN": 0.83, "HISS": 0.98}, {"member": "Os_Ti", "note": "Its own record has further notes.", "HSE06": 0.84, "DD-r²SCAN": 0.8, "r²SCAN": 0.66}, {"member": "Ir_Ti", "note": "Its own record has further notes.", "HSE06": 0.84, "DD-r²SCAN": 0.82, "HISS": 0.92}, {"member": "Pt_Ti", "note": "Its own record has further notes. r²SCAN's rests on an extended curve.", "HSE06": 0.84, "DD-r²SCAN": 0.79, "r²SCAN": 0.5}, {"member": "Hg_Ti", "note": "+1 is never the stable charge. Its own record has further notes.", "HSE06": 1.01, "DD-r²SCAN": 0.96, "HISS": 1.15, "r²SCAN": 0.78}]}, {"quantity": "the classical barrier to capturing an electron, in eV, where the level is in the gap and the curves give one under 2.5", "methods_and_checks": ["DFT, in supercells of 120 to 224 sites, with the screened hybrid HSE06, r²SCAN with 1/ε∞ of exact exchange (DD-r²SCAN), the middle-range hybrid HISS and plain r²SCAN. Each has its own band edges and its own curves, along the line between the two charges' minima. A small v is a vacancy. These missed their lab check: half of 16 in HSE06 were 0.12 to 2.3 eV where the measured activation energy is under 0.09, so a high one doesn't show that the real capture is slow."], "members": [{"member": "Cr_Ti", "note": "Its own record has further notes. HSE06's, DD-r²SCAN's, HISS's and r²SCAN's rest on an extended curve."}, {"member": "Fe_Ti", "note": "+1 is never the stable charge. Its own record has further notes. HISS's rests on an extended curve."}, {"member": "Co_Ti", "note": "+1 is never the stable charge. Its own record has further notes. HSE06's, DD-r²SCAN's and HISS's rest on an extended curve."}, {"member": "Ni_Ti", "note": "+1 is never the stable charge. Its own record has further notes. HSE06's, DD-r²SCAN's and HISS's rest on an extended curve."}, {"member": "Cu_Ti", "note": "Its own record has further notes. HSE06's, DD-r²SCAN's and HISS's rest on an extended curve."}, {"member": "Mo_Ti", "note": "Its own record has further notes. HSE06's, DD-r²SCAN's, HISS's and r²SCAN's rest on an extended curve.", "HSE06": 0.0, "DD-r²SCAN": 0.01, "HISS": 0.06, "r²SCAN": 0.03}, {"member": "Tc_Ti", "note": "Its own record has further notes. HSE06's, DD-r²SCAN's, HISS's and r²SCAN's rest on an extended curve."}, {"member": "Ru_Ti", "note": "Its own record has further notes."}, {"member": "Rh_Ti", "note": "Its own record has further notes. HSE06's and DD-r²SCAN's rest on an extended curve."}, {"member": "Pd_Ti", "note": "Its own record has further notes. HSE06's and DD-r²SCAN's rest on an extended curve."}, {"member": "W_Ti", "note": "Its own record has further notes. HSE06's, DD-r²SCAN's and HISS's rest on an extended curve.", "DD-r²SCAN": 0.07, "HISS": 0.03}, {"member": "Re_Ti", "note": "Its own record has further notes. HSE06's, DD-r²SCAN's and r²SCAN's rest on an extended curve.", "HSE06": 0.05, "DD-r²SCAN": 0.08, "r²SCAN": 0.0}, {"member": "Os_Ti", "note": "Its own record has further notes."}, {"member": "Ir_Ti", "note": "Its own record has further notes. HSE06's, DD-r²SCAN's and r²SCAN's rest on an extended curve."}, {"member": "Pt_Ti", "note": "Its own record has further notes. HSE06's, DD-r²SCAN's and HISS's rest on an extended curve."}, {"member": "Hg_Ti", "note": "+1 is never the stable charge. Its own record has further notes."}]}, {"quantity": "the classical barrier to capturing a hole, in eV, where the level is in the gap and the curves give one under 2.5", "methods_and_checks": ["DFT, in supercells of 120 to 224 sites, with the screened hybrid HSE06, r²SCAN with 1/ε∞ of exact exchange (DD-r²SCAN), the middle-range hybrid HISS and plain r²SCAN. Each has its own band edges and its own curves, along the line between the two charges' minima. A small v is a vacancy. These missed their lab check: half of 16 in HSE06 were 0.12 to 2.3 eV where the measured activation energy is under 0.09, so a high one doesn't show that the real capture is slow."], "members": [{"member": "Cr_Ti", "note": "Its own record has further notes.", "DD-r²SCAN": 0.09}, {"member": "Fe_Ti", "note": "+1 is never the stable charge. Its own record has further notes. HSE06's, DD-r²SCAN's and HISS's rest on an extended curve.", "HSE06": 0.06, "DD-r²SCAN": 0.05, "HISS": 0.02}, {"member": "Co_Ti", "note": "+1 is never the stable charge. Its own record has further notes. HSE06's, DD-r²SCAN's and HISS's rest on an extended curve.", "HSE06": 0.08, "DD-r²SCAN": 0.05, "HISS": 0.03}, {"member": "Ni_Ti", "note": "+1 is never the stable charge. Its own record has further notes. HSE06's and DD-r²SCAN's rest on an extended curve.", "DD-r²SCAN": 0.09, "HISS": 0.03}, {"member": "Cu_Ti", "note": "Its own record has further notes. HSE06's, DD-r²SCAN's and HISS's rest on an extended curve.", "HISS": 0.05}, {"member": "Mo_Ti", "note": "Its own record has further notes."}, {"member": "Tc_Ti", "note": "Its own record has further notes. r²SCAN's rests on an extended curve.", "HSE06": 0.09, "HISS": 0.07, "r²SCAN": 0.02}, {"member": "Ru_Ti", "note": "Its own record has further notes. DD-r²SCAN's and r²SCAN's rest on an extended curve.", "HSE06": 0.03, "DD-r²SCAN": 0.02, "HISS": 0.04, "r²SCAN": 0.07}, {"member": "Rh_Ti", "note": "Its own record has further notes. HSE06's, DD-r²SCAN's, HISS's and r²SCAN's rest on an extended curve.", "DD-r²SCAN": 0.05}, {"member": "Pd_Ti", "note": "Its own record has further notes. HSE06's, DD-r²SCAN's and HISS's rest on an extended curve.", "DD-r²SCAN": 0.07, "HISS": 0.04}, {"member": "W_Ti", "note": "Its own record has further notes."}, {"member": "Re_Ti", "note": "Its own record has further notes. HISS's and r²SCAN's rest on an extended curve."}, {"member": "Os_Ti", "note": "Its own record has further notes. HSE06's, DD-r²SCAN's, HISS's and r²SCAN's rest on an extended curve.", "HISS": 0.07, "r²SCAN": 0.02}, {"member": "Ir_Ti", "note": "Its own record has further notes. DD-r²SCAN's rests on an extended curve.", "HSE06": 0.01, "DD-r²SCAN": 0.03, "HISS": 0.04, "r²SCAN": 0.01}, {"member": "Pt_Ti", "note": "Its own record has further notes. HISS's and r²SCAN's rest on an extended curve.", "HSE06": 0.02, "DD-r²SCAN": 0.0, "HISS": 0.01, "r²SCAN": 0.08}, {"member": "Hg_Ti", "note": "+1 is never the stable charge. Its own record has further notes. DD-r²SCAN's rests on an extended curve.", "HSE06": 0.0, "DD-r²SCAN": 0.0, "HISS": 0.01, "r²SCAN": 0.04}]}]}